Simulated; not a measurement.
{"formula": "CeCu4Al", "space_group": "Cmmm", "property": "electric field gradients and quadrupole couplings", "method": {"name": "r²SCAN", "program": "dft", "known_error": "In our tests on 74 crystals, none a known magnet or with a U, 83 quadrupole couplings lay typically 10% from the measured ones, but small ones can be far off, and in four salts with nearly degenerate d orbitals Fe's Mössbauer splittings were mostly 1.6 to 3 times too large."}, "notes": ["The gradients are for atoms at rest. Vzz is the tensor's principal value of largest size. A coupling is the size of eQVzz/h, for the isotope's tabulated quadrupole moment Q (Stone, IAEA, INDC(NDS)-0833, 2021). A site's number counts its element's sites in the structure's order.", "Spin–orbit coupling is left out, which can move the gradients at and beside Ce. In our tests it moved some heavy elements' by next to nothing, and Bi's in Bi₂Se₃ by over half.", "The gradients are those of the magnetic state, whose order, uneven filling of the orbitals or slight distortion can give a site a gradient or an asymmetry that the structure's symmetry forbids. Where it makes a site's atoms differ, the largest is given. An NQR line leaves out the hyperfine field of that order, which would split it.", "The remaining notes are on the crystal's structure and ground state.", "r²SCAN leaves the 4f electron of trivalent Ce at the Fermi level, which can make an insulator a metal. A partly filled 4f shell has several states in r²SCAN, and a calculation can end in one that is up to 0.1 eV per atom above the lowest.", "r²SCAN can give a metal moments that are too large, or that the real one lacks, and can choose the wrong order."], "caution": "Some of these results are doubtful; see the notes after them.", "structure": {"cell": {"a": 5.17, "b": 8.787, "c": 4.161}, "sites": [["Ce", "2a", 0, 0, 0], ["Cu", "4f", 0.25, 0.25, 0.5], ["Cu", "4i", 0, 0.3326, 0], ["Al", "2c", 0.5, 0, 0.5]], "relaxed_in": "r²SCAN", "starting_structure": "a calculated one from the Materials Project"}, "values": {"sites": {"Ce": {"Vzz_1e21_V_per_m2": null}, "Cu1": {"Vzz_1e21_V_per_m2": 3.57, "asymmetry": 0.6, "Vzz_axis": "at 59° to its shortest bond (to Al)", "isotope": "63Cu", "quadrupole_coupling_size_MHz": 19.0, "highest_NQR_line_MHz": 10.1}, "Cu2": {"Vzz_1e21_V_per_m2": -3.28, "asymmetry": 0.4, "Vzz_axis": "along c", "isotope": "63Cu", "quadrupole_coupling_size_MHz": 17.4, "highest_NQR_line_MHz": 8.95}, "Al": {"Vzz_1e21_V_per_m2": -0.42, "asymmetry": 0.8, "isotope": "27Al", "quadrupole_coupling_size_MHz": 1.49, "highest_NQR_line_MHz": 0.407}}}, "ground_state": {"method": "r²SCAN", "program": "dft", "energy_above_hull_meV_per_atom": 0, "magnetic_order": "antiferromagnetic"}, "notes_on_the_results": {"notes": ["In 10²¹ V/m², Vzz comes out as +4.15 (asymmetry 0.46) at Ce. That isn't given as a value, since the f shell may be partly filled, and this calculation can't be relied on for which of its orbitals are filled.", "By Löwdin's projections, Cu1's d orbitals hold 9.74 electrons, and dxy + dx²−y² − (dxz + dyz)/2 − dz² is 0.00, with z along the axis of Vzz; Cu2's d orbitals hold 9.71 electrons, and dxy + dx²−y² − (dxz + dyz)/2 − dz² is +0.01, with z along the axis of Vzz. These counts move charge from anions to cations, so they compare only between sites with like neighbours, and to about 0.03 electron. A positive imbalance makes Vzz more positive, but uneven p orbitals, which aren't counted, often outweigh it.", "At Al, a coarser mesh of k-points may change the gradient by up to a quarter, or by 0.04 × 10²¹ V/m² where it is small."]}, "run_times": {"this_property": ["r²SCAN single point with electric field gradients (12 atoms, 1,008 k-points, spin-polarised): 9.2 min on 32 vCPUs (Intel Xeon).", "r²SCAN single point with electric field gradients (12 atoms, 500 k-points, spin-polarised): 7.0 min on 16 vCPUs (Intel Xeon).", "r²SCAN single point (12 atoms, 500 k-points, spin-polarised): 7.5 min on 16 vCPUs (Intel Xeon).", "Together these used 8.8 vCPU-hours."]}}